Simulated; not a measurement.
{"formula": "Fe3O4", "space_group": "Fd-3m", "property": "the elastic constants, and the bulk, shear and Young's moduli", "method": {"name": "small strains, starting from the crystal as relaxed in vdW-DF3-opt2", "program": "VASP 6.6.1", "run_in": "vdW-DF3-opt2", "as_run": ["VASP strained the relaxed crystal, in vdW-DF3-opt2."], "in_general": "The cell is strained slightly along each independent direction, its atoms are relaxed, and the elastic constants are read from the stresses, in the ground state's own method and magnetic order. The moduli are Hill's means for a dense polycrystal at 0 K. They say how a perfect crystal gives at first, and nothing of when it yields or breaks. Our DFT code, VASP or ABINIT gives the forces and stresses, and our own scripts fit the constants to them. Outside our DFT code they also relax the atoms, and they correct VASP's stress for its cutoff.", "caveats": ["The ground state's runs didn't search the filling of the open d or f shell, so a state of lower energy, perhaps with a gap, may have been missed."]}, "notes": ["VASP strained the relaxed crystal, in vdW-DF3-opt2."], "caution": "Some of these results are doubtful; see the notes after them.", "structure": {"origin_choice": 2, "cell": {"a": 8.314}, "sites": [["Fe", "8a", 0.125, 0.125, 0.125], ["Fe", "16d", 0.5, 0.5, 0.5], ["O", "32e", 0.2545, 0.2545, 0.2545]], "relaxed_in": "vdW-DF3-opt2", "starting_structure": "a measured one from the Crystallography Open Database"}, "values": {"bulk_modulus_in_GPa": null, "shear_modulus_in_GPa": null, "Young's_modulus_in_GPa": null}, "notes_on_the_results": {"notes": ["Stiffness: no reliable result. The energy jumps in a strained cell, as it does where the electrons end in another state, so the stresses give no reliable elastic constants.", "A linear fit to the stresses all the same gives, in GPa, C₁₁ = 40.3, C₁₂ = −55.3, C₄₄ = 57.2 (atoms relaxed under strains of about 2%). By those the crystal would be mechanically unstable. These numbers may be far off, and don't count as results."]}, "run_times": {"this_calculation": ["The learned potential PET-OMat, finite-difference Hessian to precondition DFT's relaxation, 3 runs (14 atoms): 8 to 10 s each on 4 vCPUs (Intel Xeon), summing to 26 s.", "VASP, vdW-DF3-opt2 relaxation in a fixed cell for the elastic constants, 3 runs (14 atoms, 10×10×10 k-mesh, spin-polarised): from 12 min (3 steps) to 5.0 h (9 steps) on 16 vCPUs (AMD EPYC), summing to 6.9 h.", "Together these used 111 vCPU-hours."]}}